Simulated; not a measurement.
{"formula": "U3NpOs2", "space_group": "Cm", "property": "magnetic ground state among collinear orders", "method": {"name": "r²SCAN", "program": "dft", "known_error": "On compounds of Ce, Yb and the actinides in our tests, it told rightly whether a magnet has a net moment or is an antiferromagnet in 29 of 41, and gave moments to 30 of 43 that have no magnetic order."}, "notes": ["The moments are spins alone, and a site's is that within a sphere whose radius is about 0.4 of its atom's shortest bond.", "A label such as U2 counts that element's sites, in the structure's order.", "The values with spin–orbit coupling rest on a further run, with no atom moved and the spins started along c. All the others leave it out. A small change in an actinide's spin doesn't show that the coupling matters little.", "A partly filled 5f shell has several states in r²SCAN, and a calculation can end in one that is up to 0.1 eV per atom above the lowest, with another gap and another ranking of the magnetic orders. In our tests, r²SCAN's volumes for metals with moments on uranium, plutonium or americium ran from 6% too small to 15% too large.", "The moments on uranium and neptunium are the spins alone, without the orbital moment, which opposes the spin and is usually as large or larger. The real moments on uranium and neptunium, and their order, may be quite different, and in many such metals they vanish.", "DFT can miss strong correlation in the 5f bands of uranium and neptunium, so the real states at the Fermi level may be quite different.", "r²SCAN can give a metal moments that are too large, or that the real one lacks, and can choose the wrong order."], "caution": "Some of these results are doubtful; see the notes after them.", "structure": {"cell": {"a": 10.125, "b": 4.567, "c": 5.93, "beta": 126.45}, "sites": [["U", "2a", 0, 0, 0], ["U", "2a", 0.0225, 0, 0.4563], ["U", "2a", 0.3499, 0, 0.37], ["Np", "2a", 0.338, 0, 0.9267], ["Os", "2a", 0.6462, 0, 0.9126], ["Os", "2a", 0.7057, 0, 0.4617]], "relaxed_in": "r²SCAN", "starting_structure": "a calculated one from the Alexandria database"}, "values": {"magnetic_order": "antiferromagnetic", "kind_of_order_is_decided_in_this_method": true, "net_moment_μB_per_formula_unit": 0.0, "site_moments_μB": {"U2": [1.2, -1.2], "U3": [0.67, -0.67], "Np": [2.45, -2.45], "Os1": [0.12, -0.12], "Os2": [0.12, -0.12]}, "with_spin_orbit": {"sizes_of_spin_moments_μB": {"U": {"from": 0.11, "to": 1.07}, "Np": 2.22}}, "without_it_on_the_same_k_points": {"sizes_of_spin_moments_μB": {"U": {"from": 0.02, "to": 1.21}, "Np": 2.45}}, "list_of_orders": [{"order": "the ground state's order (spins opposed in all of the Np–U2 pairs at 3.41 Å and none at 4.76 Å)", "energy_meV_per_magnetic_atom": -22}, {"order": "spins opposed in all of the Np–U2 pairs at 3.41 Å and all at 4.76 Å (0.9 μB on only half of the U)", "energy_meV_per_magnetic_atom": -2.5}, {"order": "parallel spins (0.8 μB on U)", "energy_meV_per_magnetic_atom": 0}, {"order": "spins opposed in all of the U1–U2 pairs at 2.58 Å, none of the Np–U1 pairs at 2.69 Å, all of the Np–U2 pairs at 3.41 Å and all at 4.76 Å", "energy_meV_per_magnetic_atom": 1.7}]}, "ground_state": {"method": "r²SCAN", "program": "dft", "energy_above_hull_meV_per_atom": 42}, "notes_on_the_results": {"notes": ["By their coarse meshes of k-points, the list's energies can be several meV off.", "Spins are opposed in all of the Np–U3 pairs at 2.56 Å and in none of the Np–U2 pairs at 2.72 Å. The spins form (001) layers 2.4 Å apart, two up and two down.", "This is the lowest state found from 21 collinear starts. The list's distances and energies, per magnetic atom, are from rougher runs with fewer k-points, on one structure close to the final one. With the two compared states relaxed and with the full k-points, this state lies 11.4 meV per magnetic atom below parallel spins. The list leaves out further states, from +4.1 up. The atoms that count as magnetic here are 2/3 of the U and all of the Np."]}}